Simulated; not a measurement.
{"formula": "C6H12N2O8S2", "space_group": "P-1", "property": "effective masses", "method": {"name": "r²SCAN+rVV10 without spin–orbit coupling or phonons, as the bare bands' conductivity masses, averaged over each edge's carriers at 300 K", "program": "The DFT code and BoltzTraP2 26.3.1"}, "notes": ["A carrier's mass is the harmonic mean over directions.", "The distance to the next band is the least at one k-point, among the states within 0.1 eV of the edge.", "A density-of-states mass gives the effective density of states at 300 K, and can lie under the conductivity mass where a band isn't parabolic.", "Values are capped at 50 mₑ. A heavier mass is only rough, and the interpolation's noise can make it far too light.", "Coordinates of k are in the reciprocal axes of the conventional cell.", "The remaining notes are on the crystal's structure and ground state.", "In a crystal of molecules, the gap in r²SCAN+rVV10 was typically 35 to 45% narrower than by G₀W₀ in our tests."], "values": {"electron_mass_mₑ": 6.4, "electron_masses_by_direction_mₑ": {"at 2° from a": 2.4, "at 13° from [011]": 26, "at 9° from [01−1]": "over 50"}, "electron_density_of_states_mass_mₑ": 6.2, "effective_density_of_conduction_states_at_300_K_per_cm3": 3.9e+20, "conduction_bottom_at": "zone-boundary point k = (0.5, 0.5, 0.5)", "distance_to_the_next_conduction_band_eV": 0.06, "hole_mass_mₑ": 14, "hole_masses_by_direction_mₑ": {"at 3° from a": 5.1, "at 15° from b": 50, "at 11° from the normal to the ab plane": "over 50"}, "hole_density_of_states_mass_mₑ": 11, "effective_density_of_valence_states_at_300_K_per_cm3": 9.2e+20, "valence_top_at": "zone-boundary point k = (0.5, 0.5, 0.5)", "distance_to_the_next_valence_band_eV": 0.12}, "structure": {"cell": {"a": 7.103, "b": 8.805, "c": 10.236, "alpha": 64.92, "beta": 86.34, "gamma": 76.13}, "sites": [["C", "2i", 0.2185, 0.153, 0.3046], ["C", "2i", 0.2174, 0.0087, 0.2825], ["C", "2i", 0.2458, 0.1437, 0.4407], ["C", "2i", 0.2436, 0.8519, 0.4026], ["C", "2i", 0.2719, 0.9846, 0.5586], ["C", "2i", 0.2706, 0.8372, 0.5406], ["H", "2i", 0.1026, 0.3249, 0.1018], ["H", "2i", 0.0932, 0.7163, 0.3461], ["H", "2i", 0.1314, 0.4179, 0.2086], ["H", "2i", 0.1957, 0.0178, 0.1754], ["H", "2i", 0.1962, 1.0152, 0.906], ["H", "2i", 0.248, 0.2581, 0.4552], ["H", "2i", 0.2712, 0.5879, 0.474], ["H", "2i", 0.2958, 0.9747, 0.6653], ["H", "2i", 0.2907, 0.7133, 0.6331], ["H", "2i", 0.3273, 0.3337, 0.1361], ["H", "2i", 0.322, 0.6856, 0.3018], ["H", "2i", 0.4074, 0.3596, 0.8623], ["O", "2i", 0.0247, 0.4977, 0.6747], ["O", "2i", 0.1082, 0.6861, 0.9853], ["O", "2i", 0.1429, 0.1911, 0.7572], ["O", "2i", 0.2282, 0.916, 0.0033], ["O", "2i", 0.2704, 0.3395, 0.8717], ["O", "2i", 0.3543, 0.3842, 0.6263], ["O", "2i", 0.3826, 0.623, 0.143], ["O", "2i", 0.416, 0.7442, 0.8825], ["N", "2i", 0.1936, 0.3187, 0.1794], ["N", "2i", 0.2327, 0.7012, 0.3809], ["S", "2i", 0.1957, 0.3547, 0.7254], ["S", "2i", 0.2848, 0.7342, 0.999]], "relaxed_in": "r²SCAN+rVV10", "starting_structure": "a measured one from the Crystallography Open Database"}, "ground_state": {"method": "r²SCAN+rVV10", "program": "dft", "energy_above_hull_meV_per_atom": 134, "magnetic_order": "none"}, "notes_on_the_results": {"notes": ["Electrons, whose edge lies at the zone-boundary point k = (0.5, 0.5, 0.5): 2.42 mₑ at 2° from a, 26.0 at 13° from [011] and 57 at 9° from [01−1], with a harmonic mean of 6.40. Their density-of-states mass, with all bands and valleys, is 6.22 mₑ. At the edge's own wavevector, the next band lies 0.14 eV higher. Among the states within 0.1 eV of the edge, that vertical distance falls to about 0.06 eV.", "Holes, whose edge lies at the zone-boundary point k = (0.5, 0.5, 0.5): 5.14 mₑ at 3° from a, 49.7 at 15° from b and 180 at 11° from the normal to the ab plane, with a harmonic mean of 13.6. Their density-of-states mass, with all bands and valleys, is 11.0 mₑ. At the edge's own wavevector, the next band lies 0.35 eV lower. Among the states within 0.1 eV of the edge, that vertical distance falls to about 0.12 eV."], "on_the_method": {"known_error": "We have no test on crystals of molecules or on bands as narrow as its electrons' and holes', whose masses depend strongly on the functional, and whose real carriers often hop as small polarons."}}, "run_times": {"this_property": ["r²SCAN+rVV10 single point with band energies, 4 runs (60 atoms, 24 k-points): from 14 s (bands at 62 k-points) to 2.0 min (bands at 320 k-points) on 16 vCPUs, summing to 3.5 min.", "BoltzTraP2, band interpolation and Boltzmann transport (60 atoms, 6 bands, 326 irreducible k-points): 4 s on 4 vCPUs (AMD EPYC).", "Together these used 56 vCPU-minutes."]}}